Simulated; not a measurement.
{"formula": "Rb3K(O2)4", "space_group": "I-42m", "property": "refractive index and optical absorption", "method": {"name": "r²SCAN by independent particles, moved to HSE06's gap, without excitons, local fields, phonons or spin–orbit coupling", "program": "dft", "known_error": "We have no test on magnets, and in our tests on 54 other crystals with direct gaps over 1.2 eV, it missed the refractive index measured below the gap by 3% on average."}, "notes": ["The onsets share the error of HSE06's gap. We have no test on such magnets, and in our tests on 44 magnetic insulators of 3d metals HSE06 missed the measured gap by 0.7 eV on average.", "The remaining notes are on the crystal's structure and ground state.", "Where the moments lie on non-metals, the gap in r²SCAN can be far narrower than a hybrid functional's.", "r²SCAN can choose the wrong magnetic order, or give one to a crystal that really has none."], "caution": "Some of these results are doubtful; see the notes after them.", "values": {"refractive_index_at_long_wavelengths": 1.48, "electronic_permittivity": 2.2, "refractive_index_at_589_nm": 1.53, "refractive_index_at_589_nm_by_polarisation": {"across c": 1.52, "along c": 1.55}, "birefringence_at_long_wavelengths": 0.071, "birefringence_at_589_nm": 0.07, "abbe_number": null, "onset_of_direct_absorption_at_1_per_μm_eV": 2.61, "onset_above_band_gap_eV": 0.05, "onset_of_direct_absorption_at_10_per_μm_eV": 2.69, "direct_absorption_at_589_nm_per_μm": 0, "efficiency_of_an_ideal_solar_cell_0.5_μm_thick_by_direct_absorption_percent": 7.2}, "structure": {"cell": {"a": 7.634, "c": 8.499}, "sites": [["Rb", "2a", 0, 0, 0], ["Rb", "4d", 0, 0.5, 0.25], ["K", "2b", 0, 0, 0.5], ["O", "8i", 0.1698, 0.1698, 0.261], ["O", "8i", 0.2413, 0.2413, 0.3892]], "relaxed_in": "r²SCAN", "starting_structure": "a calculated one from the Alexandria database"}, "ground_state": {"method": "r²SCAN", "program": "dft", "energy_above_hull_meV_per_atom": 50, "magnetic_order": "antiferromagnetic"}, "notes_on_the_results": {"notes": ["Every transition is moved up by 1.77 eV, which makes the least direct gap 2.57 eV, as in HSE06. That is also its band gap, to within 0.02 eV.", "The transition across r²SCAN's least direct gap, at Γ, is forbidden or nearly so: its Kane energy 2|p|²/m is under 0.01 eV. No transition at that point up to 3.0 eV higher has a mean Kane energy of 1 eV.", "The polarisations' onsets lie close together: their spread, from where one reaches 1 per μm to where all do, is 0.04 eV.", "Up to 10 eV, the mean ε₂, smoothed by 0.1 eV, has peaks of 0.75 at 2.7 eV, 0.30 at 3.2 eV, 0.62 at 4.3 eV and 4.6 at 7.4 eV.", "The mean index rises by 0.1266 from 656 to 486 nm, for an Abbe number of 4.2, which doesn't count, since the crystal absorbs at or near those wavelengths.", "Sunlight (AM1.5G) offers 5.5 mA/cm² above the band gap of 2.56 eV, of which a film 500 nm thick on a mirror, with no reflection at its front, absorbs 3.5. With only the radiative loss of a perfect absorber with that gap, a film's efficiency would be 7.2%. That is as uncertain as the absorption near the edge.", "The shift exceeds the gap that it corrects, so the strength of the absorption near the edge is uncertain. Where that absorption is strong, the index is uncertain too, even at long wavelengths. In a magnet one shift for all transitions is crude, and those within an ion's own shell, which colour many such crystals, are missing.", "The order of its spins splits polarisations that the given structure makes alike, so the spread of the onsets is unsure, and the birefringence may owe something to that order."]}, "run_times": {"this_property": ["HSE06 single point with band energies (12 atoms, 3×3×3 k-mesh, bands at 4 k-points, spin-polarised): 32 s on 16 vCPUs (AMD EPYC).", "r²SCAN single point with independent-particle optics (12 atoms, 192 k-points, 48-point k-mesh for the optics, 90 bands, k·p interpolation between the k-points, spin-polarised): 40 s on 16 vCPUs (Intel Xeon).", "r²SCAN single point with independent-particle optics (12 atoms, 192 k-points, 1 k-point for the optics, 18 empty bands, spin-polarised): 53 s on 16 vCPUs (Intel Xeon).", "Together these used 33 vCPU-minutes."]}}